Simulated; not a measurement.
{"formula": "CrTiF6", "space_group": "P-1", "property": "Raman spectrum", "method": {"name": "harmonic modes at Γ, from force constants by displacements in r²SCAN+U", "program": "The DFT code, with our own scripts for the modes and their symmetries", "known_error": "In our tests on 11 magnets with a gap, ten of them with a U, half of 62 measured Raman lines were met within 1.2%, and nine in ten within 3.8%."}, "notes": ["Only a few kinds of bond are examined in naming a mode's motion, so it may also stretch others.", "Scattering by magnons is left out.", "The remaining notes are on the crystal's structure and ground state.", "In our tests on five chlorides and bromides, the gap in r²SCAN with a U was up to 1.5 eV too narrow. We have tested no fluoride, whose gap may be several eV too narrow.", "r²SCAN+U can choose the wrong magnetic order, or give one to a crystal that really has none.", "With a U, an order of the d orbitals can distort a crystal far more than it really does."], "structure": {"cell": {"a": 4.994, "b": 5.044, "c": 5.373, "alpha": 90.02, "beta": 117.6, "gamma": 119.23}, "sites": [["Cr", "1a", 0, 0, 0], ["Ti", "1g", 0, 0.5, 0.5], ["F", "2i", 0.1145, 0.873, 0.7461], ["F", "2i", 0.125, 0.7521, 0.241], ["F", "2i", 0.4903, 0.3572, 0.2376]], "relaxed_in": "r²SCAN+U (U = 1 eV on Cr and 1.4 eV on Ti)", "starting_structure": "a calculated one from the Open Quantum Materials Database"}, "values": {"lines_allowed_by_symmetry": 9, "strongest_line_cm-1": null, "strongest_line_percent_of_area": null, "strongest_line_efficiency_1e-9_per_cm_per_sr": null, "total_efficiency_1e-9_per_cm_per_sr": null, "lines": [{"frequency_cm-1": 114, "symmetry": "Ag", "kinetic_energy_and_motion": "F 100%"}, {"frequency_cm-1": 125, "symmetry": "Ag", "kinetic_energy_and_motion": "F 100%"}, {"frequency_cm-1": 231, "symmetry": "Ag", "kinetic_energy_and_motion": "F 100%"}, {"frequency_cm-1": 272, "symmetry": "Ag", "kinetic_energy_and_motion": "F 100%"}, {"frequency_cm-1": 291, "symmetry": "Ag", "kinetic_energy_and_motion": "F 100%"}, {"frequency_cm-1": 303, "symmetry": "Ag", "kinetic_energy_and_motion": "F 100%"}, {"frequency_cm-1": 393, "symmetry": "Ag", "kinetic_energy_and_motion": "F 100%; stretches Cr–F and Ti–F"}, {"frequency_cm-1": 498, "symmetry": "Ag", "kinetic_energy_and_motion": "F 100%; stretches Cr–F and Ti–F"}, {"frequency_cm-1": 605, "symmetry": "Ag", "kinetic_energy_and_motion": "F 100%; stretches Cr–F and Ti–F"}], "optical_modes_by_where_symmetry_allows_them": {"Raman": "9Ag", "infrared": "12Au"}}, "ground_state": {"method": "r²SCAN+U", "program": "dft", "energy_above_hull_meV_per_atom": 0, "magnetic_order": "antiferromagnetic"}, "notes_on_the_results": {"notes": ["The lines' areas aren't calculated. The DFT code gives a magnet's only in a GGA, and in PBEsol without a U this one has no gap, or almost none.", "A separate calculation of its harmonic spectrum, by frozen waves, found no imaginary mode at its own wavevectors.", "The remaining notes are on the crystal's structure and ground state.", "The crystal's relaxation began in space group R-3 with 8 atoms in the primitive cell, and didn't keep that symmetry."]}, "run_times": {"this_property": ["r²SCAN+U finite-difference Γ-point phonons with their ground state (16 atoms, 72 k-points, spin-polarised): 6.2 min on 16 vCPUs (AMD EPYC).", "PBEsol single point (16 atoms, 54 k-points, spin-polarised): 15 s on 4 vCPUs (Intel Xeon).", "Together these used 1.7 vCPU-hours."]}}